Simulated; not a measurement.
{"formula": "Fe3Pd2Pt", "space_group": "Cmmm", "property": "surface energy and work function", "of": {"face": "(1 3 1)", "termination": "Fe3Pd2Pt, with Fe3Pd2Pt at 2.20 Å beneath it as cut"}, "method": {"name": "r²SCAN on a slab", "program": "dft", "known_error": "In our r²SCAN tests on four faces of Fe and Ni, work functions were 0.25 to 1.0 eV too low, and Fe's mean surface energy matched measurement; other magnets' are untested."}, "notes": ["The slab was started in the crystal's magnetic order, and no other was tried at the face.", "The surface stress is rough: in our test on one face of a metal, it went from 0.8 to 1.9 N/m with the mesh and the thickness.", "The moments are sizes, for each element's outermost atoms, however deep those lie. Each is within a sphere whose radius is about 0.4 of its atom's shortest bond, so a change in that bond at the face changes the value by that alone.", "The cut breaks 21.3 Fe–Pd (2.67 to 2.68 Å), 10.6 Fe–Pt (2.67 to 2.68 Å), 8.0 Fe–Fe (2.71 to 2.73 Å), 5.3 Pd–Pt (2.73 Å) and 2.7 Pd–Pd (2.70 Å) bonds per nm², for the two new faces together.", "The slab is bare and stoichiometric. A learned potential (PET-OMat) chose its cut and starting positions, from which r²SCAN relaxed it. A reconstruction may have been missed, and no other thickness was tried.", "The values leave out spin–orbit coupling.", "The remaining notes are on the crystal's structure and ground state.", "r²SCAN puts the magnetic metals Cr, Fe and Co too low in energy beside many of their compounds, so one that has been made can seem unstable, most of all where that element is among its competing phases.", "r²SCAN can give a metal moments that are too large, or that the real one lacks, and can choose the wrong order."], "values": {"surface_energy_J_per_m2": 1.83, "work_function_eV": 4.73, "tensile_surface_stress_averaged_over_directions_N_per_m": 1.3, "outer_atoms_move_out_from_slab_middle_A": {"Fe": -0.11, "Pd": 0.03, "Pt": -0.05}, "moment_within_spheres_of_topmost_atoms_μB": {"Fe": 3.28, "Pd": 0.32, "Pt": 0.39}, "their_moment_within_spheres_in_the_crystal_μB": {"Fe": 3.28, "Pd": 0.38, "Pt": 0.43}}, "structure": {"cell": {"a": 3.846, "b": 11.532, "c": 3.723}, "sites": [["Fe", "2a", 0, 0, 0], ["Fe", "4i", 0, 0.3342, 0], ["Pd", "4j", 0, 0.1678, 0.5], ["Pt", "2c", 0.5, 0, 0.5]], "relaxed_in": "r²SCAN", "starting_structure": "a calculated one from the Alexandria database", "slab": {"atoms": 30, "thickness_A": 11.0, "surface_cell": {"a": 5.35, "b": 7.13, "gamma": 80.2}}}, "ground_state": {"method": "r²SCAN", "program": "dft", "energy_above_hull_meV_per_atom": 9, "magnetic_order": "ferromagnetic"}, "run_times": {"this_property": ["The learned potential PET-OMat, first guess at the structure, which DFT may not use (6 atoms): 10 s on 4 vCPUs (AMD EPYC).", "The learned potential PET-OMat, screening and relaxations of candidate slabs, 3 runs (at most 96 atoms): from 22 s (1 face) to 2.6 min (13 faces) on 16 vCPUs, summing to 3.5 min.", "r²SCAN relaxation in a fixed cell, 3 runs (spin-polarised, cell with vacuum): from 26 s (12 atoms, 100 k-points, 4 steps) to 3.2 min (18 atoms, 60 k-points, 8 steps) on 16 vCPUs (Intel Xeon), summing to 6.5 min.", "r²SCAN single point, 6 runs (spin-polarised): from 35 s (6 atoms, 2,430 k-points) to 3.1 min (30 atoms, 88 k-points, cell with vacuum) on 16 vCPUs (Intel Xeon), summing to 8.8 min.", "Together these used 5.0 vCPU-hours.", "These runs were for 3 cuts of its faces together."]}}